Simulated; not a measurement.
{"title": "On bare anatase TiO₂(101), one Ti atom takes 3 hfac", "sort": "removal by an acid", "process": "A model of a step in thermal atomic layer etching. Materials and reagents are varied systematically, so this pair needn't be a known or workable etch.", "surface": "bare anatase TiO₂(101). The reacting atom is one of the top Ti atoms, chosen for its low coordination. It starts with 5 O as neighbours.", "notation": "Each energy is that of its equation's right side less the left, so it's negative where energy is released. What isn't in square brackets is a gas. hfac is hexafluoroacetylacetonate.", "series": [{"series": "On oxides, a metal atom takes 3 hfac", "what_changes": "the surface", "here": "bare anatase TiO₂(101)"}, {"series": "On bare anatase TiO₂(101), one Ti atom takes 3 of an anionic ligand", "what_changes": "the ligand", "here": "hfac"}, {"series": "On bare anatase TiO₂(101), one Ti atom takes one hfac after another", "what_changes": "their number", "here": 3}], "method": {"slab": "The slab was cut from the bulk crystal, with 4 corrugated layers, of which the lowest is held. Its back is bare and relaxed. For this record DFT relaxed all but the 48 held atoms of the slab's 192 (Ti₆₄O₁₂₈), in a periodic cell of 12.73 by 12.73 Å at 107° (1.55 nm²) that is 32.5 Å high.", "dft": "Plane-wave PAW DFT in our DFT code, with a cutoff of 570 eV (around which the plane waves fade out), the Γ point alone, Gaussian smearing of 0.02 eV and a dipole correction. Each gas is one molecule in a box, at the same cutoff. Structures were converged on r²SCAN+rVV10's own forces, to 0.03 eV/Å unless a doubt says otherwise, by our optimiser, in which a learned potential only chooses the next point. Each energy is then a single point with a search for lower electronic states, magnetic ones included. The values in HSE06-D3(BJ), rev-vdW-DF2, RPBE and ωB97M-V are such single points on r²SCAN+rVV10's structures, and not those methods' own minima or saddles. RPBE has no dispersion term, so can put a state that dispersion binds, as it does a large adsorbed molecule, far too high.", "search": "Each changed surface was searched with the potential PET-MAD-S 1.6, learned from r²SCAN without spin, with D3(BJ) added, in 480 to 576 relaxations from random starts, short hot dynamics, ligands placed anew, hops of anions and hops of protons. Only forms in which every ligand is whole and bonded to the reacting atom, and no other metal atom has moved by over 1.6 Å, were counted. Those counts include a deeper search, from new starts and with more moves of anions, for the surface with 2 hfac on its Ti atom and 2 H on its O atoms and the surface with 3 hfac on its Ti atom and 3 H on its O atoms. For the surface with 2 hfac on its Ti atom and 2 H on its O atoms, DFT also relaxed a form that was found from another start. More starts were then made from these states' forms and their relatives' (with other ligands, or more or fewer, on this slab or a like one), and most were first relaxed and ranked with a second learned potential. Such a start led DFT to the given form of [the surface with 2 hfac on its Ti atom and 2 H on its O atoms] and [the surface with 3 hfac on its Ti atom and 3 H on its O atoms]. This record's counts and times leave out that ranking, and the starts that weren't kept. Molecules' shapes and spins were searched with the learned potential OrbMol-v2. DFT relaxed the lowest one or few of each, and its own lowest is given. A lower form may exist."}, "known_errors": ["This sort missed our check against whether acetylacetone etches oxide powders continuously, a little or not at all, which tests only an order. Over 9 cases, the energy of an atom's whole removal from one flat face in r²SCAN+rVV10 put 7 of 20 like pairs (35%) in the measured order, where the mark was 75% and chance gives 50%. So these energies alone don't tell which oxides an acid etches. No other acid was tested. Split afterwards, 4 of 6 pairs of one valence were right, but only 3 of the other 14. The likely reason is that these energies lack the entropy of the gas that is used up, and so favour a metal that takes more ligands.", "A search with twice the effort and another seed led DFT to a form of one of the changed surfaces over 0.1 eV lower in 11 of 46 repeated cases (by up to 1.33 eV). Those repeats were made without any deeper search. On halides, slabs with 1.5 to 2.1 times the atoms changed 12 cases' energies by 0.076 eV on average (2.1% of their mean size), and by at most 0.22. VASP, on the same structures and where it found the same total moments, changed 26 cases' energies by 0.035 eV on average (1.3% of their mean size), and by at most 0.18. A finer k-mesh changed 24 cases' energies by 0.007 eV on average (0.2% of their mean size), and by at most 0.08.", "With two or more ligands on the atom, one search alone can miss a far lower form. ", "Molecules and crystals passed our check of the changes between like cases, against measured or tabulated enthalpies, which include the vibrations that these energies lack. r²SCAN+rVV10's mean errors, with their shares of the enthalpies' mean size, were 0.17 eV (5%) for 19 sublimations of halides, 0.10 eV (9%) for 13 gaseous dimers and adducts, 0.31 eV (33%) for 9 gas reactions that each exchange two to four F for Cl (half of it from InF₃ alone) and 0.33 eV (35%) for 4 reactions that form gaseous acetylacetonates. In the first two groups its values mostly lie above the enthalpies. On r²SCAN+rVV10's structures the four shares were 4, 8, 50 and 52% in HSE06-D3(BJ); 11, 10, 39 and 46% in rev-vdW-DF2; 43, 42, 41 and 53% in RPBE; 4, 5, 35 and 24% in ωB97M-V.", "Energies are electronic ones, extrapolated to no smearing, with no zero-point, thermal or entropy terms and no spin–orbit coupling. They hold for this slab and coverage, and the slab's size wasn't varied for this case.", "These are differences between minima. No barrier was calculated, nor any decomposition of the ligands, and each gas is the one written molecule, though some would condense or form larger ones."], "doubts": ["Some of these results are doubtful; see the notes after them."], "values": [{"quantity": "energy to take up the last ligand from its acid", "definition": "[the surface with 2 hfac on its Ti atom and 2 H on its O atoms] + Hhfac → [the surface with 3 hfac on its Ti atom and 3 H on its O atoms]", "eV": {"r²SCAN+rVV10": -0.5, "HSE06-D3(BJ)": -0.17, "rev-vdW-DF2": -0.44, "RPBE": 0.07, "ωB97M-V": -0.45}, "agreement": "The 4 methods with dispersion agree on the sign, and span 0.33 eV, or 66% of r²SCAN+rVV10's value. RPBE, without dispersion, has the opposite sign to r²SCAN+rVV10."}], "notes": ["In the search for the surface with 2 hfac on its Ti atom and 2 H on its O atoms, the learned potential met a form 0.51 eV below the given one, in which a ligand was no longer bonded to the reacting atom, and which DFT didn't calculate. That form was passed over, so the state may be metastable.", "With 2 hfac, 1 of the surface's own O has changed site. That state's energy includes this, on which the methods can differ much.", "In the search for the surface with 3 hfac on its Ti atom and 3 H on its O atoms, the learned potential met a form 1.45 eV below the given one, in which a ligand was no longer bonded to the reacting atom, and which DFT didn't calculate. That form was passed over, so the state may be metastable.", "With 3 hfac, the Ti atom has moved 3.0 Å from its site, and is already partly removed."], "states": {"about": "All of these are r²SCAN+rVV10's, unless a key names another method. An atom's number is its place in the cell, and a bonded neighbour is any atom within about 1.3 times the sum of the covalent radii. A slab's gap and edges are those of the whole thin slab at its k-points, surface states and underside included, so they aren't the material's own. The dipole is the whole cell's, and is positive where its positive end is on top. Numbers differ from state to state. Positions are those of the reacting atom, its ligands and their bonded neighbours, or of the atoms around a vacancy, with the vacuum along +z.", "each": [{"state": "the starting surface", "formula": "Ti₆₄O₁₂₈", "bonded_neighbours_Å": {"Ti181": "O149 1.77, O189 1.82, O173 1.97, O175 1.97, O164 2.03"}, "bonds_that_tie_it_to_the_surface_Å": {"Ti181": [1.77, 1.82, 1.97, 1.97, 2.03]}, "bader_charges_e": {"Ti181": 2.29}, "gap_eV": {"r²SCAN+rVV10": 2.84, "HSE06-D3(BJ)": 3.98}, "band_edges_from_the_vacuum_eV": {"r²SCAN+rVV10": {"highest_filled": -7.83, "lowest_empty": -4.99}, "HSE06-D3(BJ)": {"highest_filled": -8.55, "lowest_empty": -4.58}}, "dipole_e_Å": 0.01, "positions_Å": "O149 4.03 8.75 16.42; O164 6.37 7.03 17.39; O173 4.08 6.37 18.14; O175 6.32 9.41 18.14; Ti181 4.79 8.19 17.92; O189 3.51 9.14 18.80"}, {"state": "the surface with 2 hfac on its Ti atom and 2 H on its O atoms", "formula": "Ti₆₄C₁₀H₄O₁₃₂F₁₂", "other_starts_relaxed_by_dft_lie_higher_by_eV": [0.3, 0.81, 0.99, 1.1, 1.21, 1.21, 1.28], "bonded_neighbours_Å": {"Ti181": "O164 1.85, O149 1.88, O175 1.90, O173 1.98, O207 2.05, O221 2.22", "H193": "O189 0.97", "H194": "O189 0.97"}, "bonds_that_tie_it_to_the_surface_Å": {"Ti181": [1.85, 1.88, 1.9, 1.98]}, "ligands'_bonds_to_metal_atoms_Å": ["hfac: O195–Ti183 2.04, O207–Ti181 2.05", "hfac: O209–Ti184 2.14, O221–Ti157 2.17, O221–Ti181 2.22"], "rise_from_its_starting_place_Å": 0.16, "bader_charges_e": {"Ti181": 2.36, "O195": -1.23, "O207": -1.24, "O209": -1.21, "O221": -1.28, "sum over the ligands": -1.49}, "gap_eV": {"r²SCAN+rVV10": 2.44, "HSE06-D3(BJ)": 3.31}, "dipole_e_Å": 0.15}, {"state": "the surface with 3 hfac on its Ti atom and 3 H on its O atoms", "formula": "Ti₆₄C₁₅H₆O₁₃₄F₁₈", "other_starts_relaxed_by_dft_lie_higher_by_eV": [0.13, 0.17, 0.32, 0.34, 0.38, 0.42, 0.45], "bonded_neighbours_Å": {"Ti181": "O189 1.74, O222 1.90, O224 1.99, O196 2.00, O208 2.01, O236 2.14", "H193": "O173 0.97", "H194": "O149 0.97", "H195": "O175 0.97"}, "bonds_that_tie_it_to_the_surface_Å": {"Ti181": [1.74]}, "ligands'_bonds_to_metal_atoms_Å": ["hfac: O196–Ti181 2.00, O208–Ti181 2.01", "hfac: O210–Ti182 2.16, O222–Ti181 1.90", "hfac: O224–Ti181 1.99, O236–Ti181 2.14"], "rise_from_its_starting_place_Å": 2.72, "bader_charges_e": {"Ti181": 2.34, "O196": -1.19, "O208": -1.18, "O210": -1.21, "O222": -1.2, "O224": -1.19, "O236": -1.2, "sum over the ligands": -1.97}, "gap_eV": {"r²SCAN+rVV10": 2.7, "HSE06-D3(BJ)": 3.55}, "band_edges_from_the_vacuum_eV": {"r²SCAN+rVV10": {"highest_filled": -7.22, "lowest_empty": -4.52}, "HSE06-D3(BJ)": {"highest_filled": -7.73, "lowest_empty": -4.18}}, "dipole_e_Å": 0.47, "positions_Å": "O149 3.99 8.77 16.42; O173 3.95 6.25 18.27; O175 6.40 9.54 18.31; Ti181 3.64 8.96 20.64; Ti182 -0.45 9.74 18.13; O189 3.54 9.17 18.92; H193 3.85 7.20 18.46; H194 4.73 8.22 16.73; H195 5.45 9.40 18.46; O196 5.27 10.07 21.01; C197 6.41 9.75 21.46; C198 7.37 10.94 21.63; F199 8.29 10.70 22.56; F200 6.72 12.05 21.94; F201 8.02 11.14 20.46; C202 6.86 8.48 21.76; C203 6.07 7.39 21.42; C204 6.58 5.99 21.80; F205 5.70 5.04 21.51; F206 7.75 5.72 21.20; F207 6.79 5.97 23.13; O208 4.95 7.44 20.84; H209 7.84 8.33 22.19; O210 0.10 9.21 20.15; C211 -0.40 8.58 21.09; C212 -1.73 9.13 21.66; F213 -1.64 10.45 21.84; F214 -2.74 8.87 20.83; F215 -2.04 8.58 22.85; C216 0.12 7.41 21.67; C217 1.39 6.98 21.36; C218 1.89 5.61 21.85; F219 2.71 5.05 20.96; F220 2.58 5.77 23.00; F221 0.88 4.77 22.09; O222 2.26 7.67 20.75; H223 -0.49 6.82 22.33; O224 2.64 10.63 21.04; C225 2.45 11.30 22.10; C226 1.78 12.65 21.84; F227 2.43 13.29 20.85; F228 0.52 12.47 21.46; F229 1.79 13.45 22.91; C230 2.73 10.92 23.40; C231 3.27 9.65 23.64; C232 3.49 9.18 25.09; F233 2.73 8.11 25.33; F234 3.19 10.12 25.98; F235 4.77 8.83 25.26; O236 3.59 8.81 22.78; H237 2.51 11.58 24.22"}, {"state": "Hhfac", "formula": "C₅H₂O₂F₆", "bonded_neighbours_Å": {"H1": "O14 1.01"}, "bader_charges_e": {"H1": 0.65, "O14": -1.16}}]}, "notes_on_the_results": {"doubts": ["In the surface with 3 hfac on its Ti atom and 3 H on its O atoms the ligands come within 2.6 Å of their periodic images, so its energy is that of a crowded layer."]}, "run_times": ["r²SCAN+rVV10 relaxation in our DFT code, with the learned potential PET-MAD choosing the steps, 18 runs (192 to 237 atoms): 121 to 1,035 s each on 16 vCPUs (AMD EPYC, AMD EPYC 9755, Intel Xeon, Intel Xeon 6975P-C, Intel Xeon Platinum 8488C).", "r²SCAN+rVV10 single point in our DFT code, with a search for lower electronic states, 18 runs (192 to 237 atoms): 240 to 1,580 s each on 16 vCPUs (AMD EPYC, AMD EPYC 9755, Intel Xeon).", "search for low forms with the learned potential PET-MAD and D3(BJ), 7 runs (195 to 237 atoms): 3,748 to 9,203 s each on 16 vCPUs (AMD EPYC).", "search for low forms with the learned potential PET-MAD and D3(BJ) (192 atoms): 4,160 s on 32 vCPUs (AMD EPYC).", "rev-vdW-DF2 single point in our DFT code, with a search for lower electronic states, 3 runs (192 to 237 atoms): 201 to 275 s each on 16 vCPUs (AMD EPYC, AMD EPYC 9755).", "RPBE single point in our DFT code, with a search for lower electronic states, 3 runs (192 to 237 atoms): 111 to 244 s each on 16 vCPUs (AMD EPYC 9755, Intel Xeon).", "HSE06-D3(BJ) single point in our DFT code, with a search for lower electronic states (192 atoms): 30 s on one H200.", "ωB97M-V single point in our DFT code, with a search for lower electronic states (192 atoms): 55 s on one H200.", "HSE06-D3(BJ) single point in our DFT code, with a search for lower electronic states, 2 runs (222 to 237 atoms): 33 to 40 s each on one H100.", "ωB97M-V single point in our DFT code, with a search for lower electronic states, 2 runs (222 to 237 atoms): 87 to 98 s each on one H100.", "search for a molecule's low forms with the learned potential OrbMol-v2 (15 atoms): 82 s on 8 vCPUs (AMD EPYC).", "r²SCAN+rVV10 relaxation of a molecule in our DFT code, with the learned potential OrbMol-v2 choosing the steps (15 atoms): 27 s on 16 vCPUs (AMD EPYC).", "r²SCAN+rVV10 single point of a molecule in our DFT code, with a search for lower electronic states (15 atoms): 29 s on 16 vCPUs (AMD EPYC).", "rev-vdW-DF2 single point of a molecule in our DFT code, with a search for lower electronic states (15 atoms): 20 s on 16 vCPUs (AMD EPYC).", "RPBE single point of a molecule in our DFT code, with a search for lower electronic states (15 atoms): 13 s on 16 vCPUs (AMD EPYC).", "HSE06-D3(BJ) single point of a molecule in our DFT code, with a search for lower electronic states (15 atoms): 19 s on one H200.", "ωB97M-V single point of a molecule in our DFT code, with a search for lower electronic states (15 atoms): 22 s on one H200."]}